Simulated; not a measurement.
{"formula": "MgInGaSe4", "space_group": "I-4", "property": "lattice thermal conductivity", "of": {"temperature_K": 600}, "method": {"name": "the phonons' Boltzmann equation with three-phonon, four-phonon and isotope scattering, and wave-like tunnelling between branches, on forces from r²SCAN+rVV10", "program": "The DFT code, phono3py 4.13 and FourPhonon 1.3, with our own scripts for the force constants", "known_error": "In our test of r²SCAN near 300 K on 44 crystals that are bonded in three dimensions, it lay typically 13% above single crystals' measured values and 50% above polycrystals', and one in ten was off by a factor of 2."}, "notes": ["In and Ga are ordered here on sites with like surroundings, over which a real sample may mix them at random. The conductivity is the ordered model's. Scattering by disorder is left out, so the disordered alloy's may be several times lower, above all where it mixes unlike masses.", "The conductivity is a mean over directions, for the perfect lattice as it is at 0 K, whether or not that survives to this temperature.", "The force constants were fitted to the forces in 206 randomly displaced supercells, with Born charges found by perturbation theory with r²SCAN.", "The strongest bonds set the cubic forces' share, which says little of a loosely held atom.", "The carriers' medians are weighted by the heat that each mode carries, and that of the free path needn't be the product of the other two. These medians follow whichever modes still carry the heat, so more scattering can raise them.", "Branches are counted from the lowest at each wavevector.", "The phonons' mesh has 1,694 wavevectors, and a listed mode's share of the heat is that of all its equivalent wavevectors together. The modes nearest Γ also stand for the longer waves that the mesh misses, so their shares, and those of the lowest frequencies, depend on the mesh.", "Tunnelling between branches is in the conductivity, and is left out of the shares of the heat and of the medians.", "Wavevectors q are in the reciprocal axes of the conventional cell.", "The remaining notes are on the crystal's structure and ground state.", "The gap in r²SCAN+rVV10 is typically 20 to 30% too narrow, by our tests."], "caution": "Some of these results are doubtful; see the notes after them.", "structure": {"cell": {"a": 5.708, "c": 11.333}, "sites": [["Mg", "2a", 0, 0, 0], ["In", "2c", 0, 0.5, 0.25], ["Ga", "2b", 0, 0, 0.5], ["Se", "8g", 0.2142, 0.2604, 0.629]], "relaxed_in": "r²SCAN+rVV10", "starting_structure": "a calculated one, made by putting other elements into a structure from the Materials Project or the Crystallography Open Database and relaxing it with the learned potential PET-OMat"}, "values": {"conductivity_W_per_m_K": 2.5, "conductivity_by_axis_W_per_m_K": {"a": 2.4, "b": 2.4, "c": 2.7}, "isotopically_pure_conductivity_W_per_m_K": 2.5, "conductivity_in_100_nm_grains_W_per_m_K": 1.7, "conductivity_by_axis_within_one_100_nm_grain_W_per_m_K": {"a": 1.6, "b": 1.6, "c": 1.8}, "frequency_below_which_heat_is_carried_in_100_nm_grains_cm-1": {"50%": 41, "90%": 85}, "percent_of_heat_by_the_lowest_three_branches_in_100_nm_grains": 79, "lattice_thermal_diffusivity_mm2_per_s": 1.6, "isochoric_heat_capacity_MJ_per_m3_K": 1.55, "heat_carriers": {"median_free_path_nm": 37, "median_speed_km_per_s": 2.0, "median_lifetime_ps": 17, "percent_of_heat_capacity_that_carries_half_the_heat": 1.1}, "frequency_below_which_heat_is_carried_cm-1": {"50%": 34, "90%": 76}, "percent_of_heat_by_frequency_cm-1": {"0 to 20": 22, "20 to 30": 20, "30 to 40": 20, "40 to 50": 16, "50 to 60": 6, "60 to 70": 4, "70 to 80": 4, "80 to 90": 3, "90 to 100": 2, "over 100": 3}, "percent_of_heat_by_branch": {"1": 33, "2": 29, "3": 23, "4": 3, "5": 3, "6": 2, "7 to 21": 6}, "modes_that_carry_the_most_heat": [{"branch": 3, "at": "q = (1/11, 0, 0)", "equivalent_wavevectors": 4, "frequency_cm-1": 17, "speed_km_per_s": 3.2, "lifetime_ps": 62, "percent_of_heat": 2.9}, {"branch": 3, "at": "q = (1/11, 0, 1/7)", "equivalent_wavevectors": 8, "frequency_cm-1": 25, "speed_km_per_s": 3.6, "lifetime_ps": 31, "percent_of_heat": 2.8}, {"branch": 1, "at": "q = (1/11, 0, 0)", "equivalent_wavevectors": 4, "frequency_cm-1": 12, "speed_km_per_s": 2.4, "lifetime_ps": 88, "percent_of_heat": 2.3}, {"branch": 1, "at": "q = (1/11, 0, 1/7)", "equivalent_wavevectors": 8, "frequency_cm-1": 11, "speed_km_per_s": 1.7, "lifetime_ps": 110, "percent_of_heat": 2.2}, {"branch": 2, "at": "q = (1/11, 0, 0)", "equivalent_wavevectors": 4, "frequency_cm-1": 13, "speed_km_per_s": 2.3, "lifetime_ps": 88, "percent_of_heat": 2.1}, {"branch": 2, "at": "q = (1/11, 0, 1/7)", "equivalent_wavevectors": 8, "frequency_cm-1": 17, "speed_km_per_s": 2.5, "lifetime_ps": 45, "percent_of_heat": 2.0}, {"branch": 3, "at": "q = (0, 0, 1/7)", "equivalent_wavevectors": 2, "frequency_cm-1": 14, "speed_km_per_s": 3.3, "lifetime_ps": 100, "percent_of_heat": 1.8}, {"branch": 3, "at": "q = (1/11, 1/11, 1/7)", "equivalent_wavevectors": 8, "frequency_cm-1": 34, "speed_km_per_s": 3.6, "lifetime_ps": 18, "percent_of_heat": 1.5}], "heat_capacity_weighted_anharmonic_linewidth_percent_of_frequency": 2.3, "cubic_forces_at_classical_thermal_displacements_percent_of_harmonic": 27, "four_phonon_percent_of_heat_carrying_phonons_scattering": 14, "tunnelling_percent_of_conductivity": 4}, "ground_state": {"method": "r²SCAN+rVV10", "program": "dft", "energy_above_hull_meV_per_atom": 6, "magnetic_order": "none"}, "notes_on_the_results": {"notes": ["The conductivity would be 17% higher without four-phonon scattering, and unchanged in the relaxation-time approximation.", "Our own correction for the longest sound waves, which phono3py's mesh samples poorly, gives 10% of the conductivity.", "The grains' walls are taken to scatter every phonon. The conductivity in grains includes 0.10 W/(m K) of tunnelling, which was calculated again with the walls' scattering added to the modes' widths. The values by axis within one grain include tunnelling.", "Tunnelling isn't calculated again for the mean values without four-phonon scattering and with one isotope of each element, but is held at 0.09 W/(m K).", "By the fitted force constants, the lowest optical mode at Γ is 75 cm⁻¹, moving the atoms mostly perpendicular to c, with 60% of its kinetic energy on Se and 22% on In; and the lowest mode of the waves that double the cell, at q = (1/2, 1/2, 0), is 39 cm⁻¹, with 49% of its kinetic energy on Se and 38% on In. Under 40 cm⁻¹ the fit can be off by tens of cm⁻¹, and can hide a weak instability. A mode can be low because its atoms are heavy, so these shares needn't show which atom is held most loosely.", "A separate calculation of its harmonic spectrum, by frozen waves, found no imaginary mode at its own wavevectors."]}, "run_times": {"this_property": ["Drawing of randomly displaced supercells: 2 s on 4 vCPUs (AMD EPYC).", "r²SCAN+rVV10 single point, 154 runs: from 6 s (35 atoms, 2×2×2 k-mesh) to 17 s (35 atoms, 12 k-points) on 16 vCPUs (AMD EPYC), summing to 29 min.", "r²SCAN+rVV10 single point, 56 runs: from 13 s (21 atoms, 9 k-points) to 25 s (28 atoms, 2×2×2 k-mesh) on 4 vCPUs (AMD EPYC), summing to 17 min.", "r²SCAN DFPT permittivity and Born charges with their ground state (7 atoms, 75 k-points, 7×7×7 k-mesh for the density and further k-points of its own for the field's response): 30 s on 16 vCPUs (AMD EPYC).", "phono3py and FourPhonon, phonon Boltzmann transport with three-phonon scattering and randomly sampled four-phonon processes, after a fit of force constants to given forces (7 atoms, 1,694 three-phonon q-points): 4.0 min on 16 vCPUs (AMD EPYC).", "Together these used 10 vCPU-hours."]}}